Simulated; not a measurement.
{"formula": "LaRhGe3", "space_group": "I4mm", "property": "surface energy and work function", "of": {"face": "(1 0 0)", "termination": "LaRhGe3, with LaRhGe3 at 2.22 Å beneath it as cut"}, "method": {"name": "r²SCAN on a slab", "program": "dft", "known_error": "In our r²SCAN tests, work functions were 0.2 eV too low on average and up to 0.7 (37 faces of 16 crystals), and five elements' mean surface energies within 21% of measurement; compounds' are untested."}, "notes": ["The surface stress is rough: in our test on one face of a metal, it went from 0.8 to 1.9 N/m with the mesh and the thickness.", "The cut breaks 17.9 La–Ge (3.24 to 3.45 Å), 8.9 La–Rh (3.53 Å), 4.5 Ge–Ge (2.73 Å) and 4.5 Rh–Ge (2.45 Å) bonds per nm², for the two new faces together.", "The slab is bare and stoichiometric. A learned potential (PET-OMat) chose its cut and starting positions, from which r²SCAN relaxed it. A reconstruction may have been missed, and no other thickness was tried."], "values": {"surface_energy_J_per_m2": 1.03, "work_function_eV": 3.96, "tensile_surface_stress_averaged_over_directions_N_per_m": 2.2, "outer_atoms_move_out_from_slab_middle_A": {"La": -0.2, "Rh": -0.17, "Ge": 0.06}}, "structure": {"cell": {"a": 4.44, "c": 10.075}, "sites": [["La", "2a", 0, 0, 0], ["Rh", "2a", 0, 0, 0.3404], ["Ge", "2a", 0, 0, 0.5798], ["Ge", "4b", 0, 0.5, 0.238]], "relaxed_in": "r²SCAN", "starting_structure": "a calculated one from the Materials Project", "slab": {"atoms": 30, "thickness_A": 13.3, "surface_cell": {"a": 4.44, "b": 10.08, "gamma": 90.0}}}, "ground_state": {"method": "r²SCAN", "program": "dft", "energy_above_hull_meV_per_atom": 0, "magnetic_order": "none"}, "run_times": {"this_property": ["The learned potential PET-OMat, first guess at the structure, which DFT may not use (5 atoms): 9 s on 4 vCPUs (AMD EPYC).", "The learned potential PET-OMat, screening and relaxations of candidate slabs, 3 runs (at most 112 atoms): from 28 s (1 face) to 96 s (12 faces) on 16 vCPUs, summing to 2.6 min.", "r²SCAN relaxation in a fixed cell, 4 runs (cell with vacuum, 5 steps): from 18 s (15 atoms, 81 k-points) to 2.7 min (40 atoms, 35 k-points) on 16 vCPUs (AMD EPYC), summing to 5.4 min.", "r²SCAN single point, 4 runs: from 66 s (10 atoms, 1,120 k-points) to 2.9 min (40 atoms, 70 k-points, cell with vacuum) on 16 vCPUs (AMD EPYC), summing to 6.5 min.", "r²SCAN single point, 4 runs: from 23 s (5 atoms, 13×13×13 k-mesh) to 78 s (5 atoms, 2,704 k-points) on 4 vCPUs (AMD EPYC), summing to 3.7 min.", "Together these used 4.1 vCPU-hours.", "These runs were for 4 cuts of its faces together."]}}